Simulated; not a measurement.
{"formula": "Y4Se2S", "space_group": "R-3m", "property": "orbital make-up of the electronic states", "method": {"name": "r²SCAN+rVV10, with Löwdin's projections of the states", "program": "our DFT code", "known_error": "In our tests on 61 crystals, our DFT code and VASP agreed within 0.05 eV on a centre and 1 point on a share nine times in ten, but another choice of orbitals often changes a share by 10 to 60% of itself, and typically moves a centre by 0.1 eV, or by 0.3 for an early metal's d and 0.7 for a metal's p."}, "notes": ["Our DFT code projects the states on free atoms' orbitals, made orthogonal by Löwdin's method, and our own script averages over energy, so counts and shares are approximate.", "A shell's centre is the mean energy of the middle 80% of its filled states, over all its element's atoms, and its marks are the means around their 10% and 90% points. Its count includes its share of the bonds, so a formally empty shell has one too.", "Energies are from the Fermi level, and states are counted down to −17 eV. A shell may have gaps between its marks, so its centre is a mean and needn't be a level. Weight in a distant band can pull a mark far out, and the centre too.", "Densities of states are of both spins, and are converged to about 5%, except beside narrow peaks and in dips. Those at the Fermi level are averaged over about 0.1 eV, so beside a steep edge they take in its tail.", "The rest of the states lies in shells that aren't named, such as most elements' outer s, or in no orbital, as between the atoms. Most metals' empty p shells aren't projected on, so their neighbours' counts and shares take in part of that weight.", "The d shell of Y is wide enough to take in part of the neighbours' states, so its weight in the filled states and at the Fermi level can be too high.", "These states are calculated without spin–orbit coupling, which would split Se 4p.", "The remaining notes are on the crystal's structure and ground state.", "r²SCAN+rVV10 can give a metal moments that are too large, or that the real one lacks, and can choose the wrong order."], "caution": "The crystal's structure or ground state is in some doubt; see the notes after the results.", "structure": {"cell": {"a": 3.899, "c": 39.4}, "sites": [["Y", "6c", 0, 0, 0.1314], ["Y", "6c", 0, 0, 0.2938], ["Se", "6c", 0, 0, 0.418], ["S", "3a", 0, 0, 0]], "relaxed_in": "r²SCAN+rVV10", "starting_structure": "a calculated one from the Alexandria database"}, "values": {"filled_shells": {"Y 4d": {"electrons_per_atom": 2.1, "centre_eV": -3.0, "lower_mark_eV": null, "upper_mark_eV": -0.3}, "Se 4p": {"electrons_per_atom": 4.6, "centre_eV": -4.91, "lower_mark_eV": -6.0, "upper_mark_eV": -3.8}, "S 3p": {"electrons_per_atom": 4.6, "centre_eV": -5.73, "lower_mark_eV": -6.7, "upper_mark_eV": -4.7}}, "states_at_the_fermi_level_per_eV_per_atom": 0.56, "mean_states_per_eV_per_atom_in_ranges_from_the_fermi_level": {"−1.5 to 0 eV": 0.44, "−0.3 to 0 eV": 0.47, "0 to 0.3 eV": 0.56, "0 to 1.5 eV": 0.61}, "shares_at_the_fermi_level_percent": {"Y 4d": 83, "Se 4p": 4, "S 3p": 2, "the rest": 11}, "states_at_the_fermi_level_per_eV_per_atom_of_its_element": {"Y 4d": 0.81, "Se 4p": 0.078, "S 3p": 0.076}}, "ground_state": {"method": "r²SCAN+rVV10", "program": "our DFT code", "energy_above_hull_meV_per_atom": 7, "magnetic_order": "ferromagnetic", "kind_of_order_is_decided_in_this_method": false}, "notes_on_the_results": {"notes": ["Part of Y 4d lies far down, among the s bands, which pull its lower mark down to −9.5 eV, so that isn't given as a value.", "Within 1.5 eV of the Fermi level the density of states, per eV and atom and averaged over about 0.1 eV, is highest (0.94) at the upper end of that range. Within 1.5 eV of the Fermi level it is lowest (0.30) at −1.40 eV.", "The remaining notes are on the crystal's structure and ground state.", "The magnetic order is undecided, since the lowest states are too close to rank with confidence."]}, "run_times": {"this_property": ["Our DFT code, r²SCAN+rVV10 single point with density of states (7 atoms, 11×11×11 k-mesh, 20×20×20 k-mesh for the density of states, spin-polarised): 92 s on 16 vCPUs (AMD EPYC)."]}}